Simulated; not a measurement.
{"formula": "Cs2LiCdF6", "space_group": "Fm-3m", "property": "magnetic ground state among collinear orders", "method": {"name": "r²SCAN", "program": "dft", "known_error": "On oxides and halides that come out as metals without a U in our tests, it told rightly whether a magnet has a net moment or is an antiferromagnet in 25 of 44, and gave moments to 32 of 38 that have no magnetic order. Its competing phases and elements may have used any of our builds. Put on one zero, their energies agreed within 0.13 meV per atom in nine of ten, but about one magnetic run in fifty ended in another state."}, "notes": ["The moments are spins alone, and a site's is that within a sphere whose radius is about 0.4 of its atom's shortest bond.", "Without a U, r²SCAN can turn an insulating oxide or halide with moments into a metal.", "r²SCAN can give a metal moments that are too large, or that the real one lacks, and can choose the wrong order."], "caution": "Some of these results are doubtful; see the notes after them.", "values": {"magnetic_order": "ferromagnetic", "kind_of_order_is_decided_in_this_method": true, "net_moment_μB_per_formula_unit": 1.0, "magnetisation_T": 0.071, "site_moments_μB": {"Cd": 0.17, "F": 0.14}, "spin_polarisation_at_fermi_level_percent": -100, "whole_band_gap_of_the_insulating_spin_eV": 6.95, "list_of_orders": [{"order": "parallel spins", "energy_meV_per_magnetic_atom": 0}, {"order": "spins opposed in 1/4 of the Cd–Cd pairs at 6.14 Å", "energy_meV_per_magnetic_atom": 12.1}, {"order": "spins opposed in half of the Cd–Cd pairs at 6.14 Å", "energy_meV_per_magnetic_atom": 21}, {"order": "spins opposed in 2/3 of the Cd–Cd pairs at 6.14 Å", "energy_meV_per_magnetic_atom": 47}]}, "structure": {"cell": {"a": 8.689}, "sites": [["Cs", "8c", 0.25, 0.25, 0.25], ["Li", "4a", 0, 0, 0], ["Cd", "4b", 0.5, 0.5, 0.5], ["F", "24e", 0.2501, 0, 0]], "relaxed_in": "r²SCAN", "starting_structure": "a calculated one from the Alexandria database"}, "ground_state": {"method": "r²SCAN", "program": "dft", "energy_above_hull_meV_per_atom": 54}, "notes_on_the_results": {"notes": ["By their coarse meshes of k-points, the list's energies can be several meV off.", "The polarisation is averaged over about 0.1 eV, and is negative since it favours the minority spin.", "This is the lowest state found from nine collinear starts. The list's distances and energies, per Cd, are from rougher runs with fewer k-points, on the structure relaxed from parallel spins. With the two compared states relaxed and with the full k-points, the best other state of short period (spins opposed in half of the pairs at 6.14 Å) lies 17.7 meV per Cd higher. An order that turns over less often, as with two layers up and two down, or unevenly, as with one spin in four, lies closer to parallel spins, at +11.4 meV per Cd with the full k-points, but isn't counted as the best other state. The list leaves out the state without moments, which lies at +122.", "The Cd ions lie on a symmetry axis and, by a rough count from the net moment, may have their d level partly filled. Uniform strains that split it led to no clearly lower state, but no run started from a Jahn–Teller distortion that alternates from ion to ion. So r²SCAN could have missed a gap that needs such a distortion, or an order of the orbitals or charges.", "It is a half-metal, with its gap in the majority spin."]}}